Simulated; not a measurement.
{"formula": "SrNi2P4", "space_group": "I4/mmm", "property": "electric field gradients and quadrupole couplings", "method": {"name": "r²SCAN", "program": "our DFT code", "known_error": "In our tests on 74 crystals, 83 quadrupole couplings of various elements lay typically 10% from the measured ones, and within 25% four times in five, though small ones can be far off."}, "notes": ["The gradients are for atoms at rest. Vzz is the tensor's principal value of largest size. A coupling is the size of eQVzz/h, for the isotope's tabulated quadrupole moment Q (Stone, IAEA, INDC(NDS)-0833, 2021).", "The gradient at Ni is less sure than the known error says. In our repeats of gradients over 0.3 × 10²¹ V/m² that passed our other checks, our DFT code's and VASP's sizes differed by over a quarter at 17 of 48 sites of Ni and 12 of 44 of Ir, against 4% of all others."], "caution": "Some of these results are doubtful; see the notes after them.", "structure": {"cell": {"a": 6.563, "c": 5.489}, "sites": [["Sr", "2a", 0, 0, 0], ["Ni", "4d", 0, 0.5, 0.25], ["P", "8j", 0.2608, 0.5, 0]], "relaxed_in": "r²SCAN", "starting_structure": "a calculated one from the Alexandria database"}, "values": {"sites": {"Sr": {"Vzz_1e21_V_per_m2": -4.45, "asymmetry": 0.0, "isotope": "87Sr", "quadrupole_coupling_size_MHz": 32.8, "highest_NQR_line_MHz": 5.47}, "Ni": {"Vzz_1e21_V_per_m2": -0.83, "asymmetry": 0.0, "Vzz_axis": "along c", "isotope": "61Ni", "quadrupole_coupling_size_MHz": 3.25, "highest_NQR_line_MHz": 1.62}, "P": {"Vzz_1e21_V_per_m2": 7.18, "asymmetry": 0.58}}}, "ground_state": {"method": "r²SCAN", "program": "our DFT code", "energy_above_hull_meV_per_atom": 0, "magnetic_order": "none"}, "notes_on_the_results": {"notes": ["By Löwdin's projections, Ni's d orbitals hold 8.90 electrons, and dxy + dx²−y² − (dxz + dyz)/2 − dz² is −0.07, with z along the axis of Vzz. These counts move charge from anions to cations, so they compare only between sites with like neighbours, and to about 0.03 electron. A positive imbalance makes Vzz more positive, but uneven p orbitals, which aren't counted, often outweigh it.", "At Sr and P, a coarser mesh of k-points may change the gradient by up to a quarter, or by 0.04 × 10²¹ V/m² where it is small."]}, "run_times": {"this_property": ["Our DFT code, r²SCAN single point with electric field gradients (7 atoms, 15×15×15 k-mesh): 8 s on 16 vCPUs (AMD EPYC).", "Our DFT code, r²SCAN single point with electric field gradients (7 atoms, 12×12×12 k-mesh): 15 s on 4 vCPUs (AMD EPYC).", "Our DFT code, r²SCAN single point (7 atoms, 9×9×9 k-mesh): 14 s on 4 vCPUs (AMD EPYC).", "Together these used 4.1 vCPU-minutes."]}}